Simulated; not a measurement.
{"formula": "Hg2BeTe3", "space_group": "Cmc2_1", "property": "point defect", "of": {"defect": "F on Te's site", "site": ["Te", "8b", 0.1506, 0.1866, 0.391]}, "method": {"name": "HSE06 supercell at one k-point, with the atoms held where r²SCAN+rVV10 left them after a search in PBEsol, and corrected for its size", "program": "VASP 6.6.1, with our DFT code for the band gap and the permittivities, and pydefect 0.10.1 for the correction", "known_error": "Twenty donors' levels were 0.13 eV from measured ones on average, but the eight deeper than 0.1 eV were 0.3 off and the worst 1.2."}, "notes": ["Charges from +1 to −3 were calculated, in a supercell of 48 atoms whose images lie 10.5 Å apart. There, at one mean-value k-point, away from Γ, VASP relaxed 23 defect structures with PBEsol, and then, with r²SCAN+rVV10, the best at each charge that the defect held. A relaxation stops, often at its first step in the second functional, once it is predicted to gain under 4 meV more in the first or 8 meV in the second, and that gain is counted. One that runs out of steps may have up to 50 meV left. The size correction (after Kumagai and Oba) uses a static permittivity of 15.8 to 15.9 by axis. Of two sites it is on the one that is lowest at a charge of +1, by 0.19 eV in PBEsol. Its other charges were started only there, and on another site its levels may differ.", "Only the nearest neighbours are listed, so longer bonds may be left out.", "The remaining notes are on the crystal's structure and ground state.", "Without spin–orbit coupling, a narrow gap in r²SCAN+rVV10 of a compound of Sb, Te, Hg or Tl can be too wide as well as too narrow.", "With spin–orbit coupling a gap in r²SCAN+rVV10 is usually too narrow, so it needn't be nearer the real one than the gap without."], "values": {"host_band_gap_eV": 1.22, "stable_charges": [1, -1], "transition_levels": [{"charges": "+1/-1", "above_valence_band_eV": 0.8, "below_conduction_band_eV": 0.42}]}, "structure": {"cell": {"a": 13.102, "b": 7.596, "c": 7.195}, "sites": [["Hg", "8b", 0.1584, 0.1696, 0], ["Be", "4a", 0, 0.3459, 0.494], ["Te", "4a", 0, 0.3686, 0.8377], ["Te", "8b", 0.1506, 0.1866, 0.391]], "relaxed_in": "r²SCAN+rVV10", "starting_structure": "a calculated one from the Open Quantum Materials Database"}, "ground_state": {"method": "r²SCAN+rVV10", "program": "our DFT code", "energy_above_hull_meV_per_atom": 13, "magnetic_order": "none"}, "notes_on_the_results": {"notes": ["VASP then ran HSE06 on five of the defect's structures and on the perfect cell, with the atoms held. Those are the states that were stable in r²SCAN or might become so, and the hybrid hasn't tested any other charge. The valence-band top is the perfect cell's highest level, moved by r²SCAN's step from its k-point to the true top, and the gap of 1.2 eV is HSE06's by our DFT code. These values leave out spin–orbit coupling, which narrows the ground state's gap by 0.25 eV.", "As the Fermi level rises through the gap, the defect's charge goes from +1 to −1. (+1/−1) lies 0.80 eV above the valence-band top and 0.42 eV below the conduction-band bottom. It takes more than one electron at once (negative U), and there the charge 0 lies 0.41 eV higher by a hydrogen-like estimate.", "Counting from the valence-band top, the study from r²SCAN+rVV10's energies, in the same gap, has (+1/−1) at 0.52 eV.", "At a charge of +1, it has 1 Be at 1.44 Å, where Te had 1 Be at 2.43 Å and 3 Hg at 2.83 Å (of which 3 Hg are now 3.56 to 3.75 Å away), and lies 0.7 Å off the site. At a charge of −1, it has 1 Be at 1.45 Å and 1 Hg at 2.66 Å, where Te had 1 Be at 2.43 Å and 3 Hg at 2.83 Å (of which 2 Hg are now 3.36 to 3.54 Å away), and lies 1.0 Å off the site, and one Hg atom has moved 2.1 Å off its site."]}, "run_times": {"this_property": ["Our DFT code, r²SCAN single point, 2 runs (12 atoms): 13 s (36 k-points) and 36 s (120 k-points) on 4 vCPUs (AMD EPYC).", "Our DFT code, r²SCAN single point with band energies (12 atoms, 72 k-points, bands at 76 k-points): 22 s on 16 vCPUs (Intel Xeon).", "Our DFT code, r²SCAN single point with band energies, 2 runs (12 atoms, bands at 4 k-points): 16 s (64 k-points) and 22 s (72 k-points) on 4 vCPUs.", "Our DFT code, HSE06 single point with band energies (12 atoms, 48 k-points, bands at 1 k-point): 4.3 min on 16 vCPUs (AMD EPYC).", "Our DFT code, r²SCAN DFPT Γ-point phonons, permittivity and Born charges with their ground state (12 atoms, 72 k-points, further k-points of its own for the field's response): 1.9 min on 16 vCPUs (AMD EPYC).", "pydefect, finite-size charge corrections, 27 runs: 1 to 3 s each on 4 vCPUs, summing to 62 s.", "Its runs, timed or not, include those on the perfect crystal, and the semilocal search for the defect's structures."]}}